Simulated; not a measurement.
{"title": "Diffusion of Ru through MoP, by Mo vacancies", "series": ["Guests in MoP, on the Mo site", "Ru in conducting borides, oxides and phosphides, on a metal's site"], "method": "Plane-wave PAW DFT in our DFT code, in a neutral periodic cell of the ideal crystal, of fixed size, at 0 K, with no zero-point energy or spin–orbit coupling. The learned potentials PET-MAD-S 1.6 and PET-OMat-S 1.0 proposed starting structures, and give none of the values. r²SCAN relaxed them with quicker settings: a 2×2×2 k-mesh, a smearing of 0.2 eV, coarser grids, larger cores for a host's late metals, and plane waves that fade out around 390 eV. r²SCAN's energies are single points at those structures, on a 5×5×5 mesh (interpolated from a coarser one) with that cutoff at 450 eV and a search for lower electronic and magnetic states, and are extrapolated from a smearing of 0.1 eV to none. PBEsol, RPBE and optB86b-vdW gave single points on the coarse mesh, with spin only where r²SCAN has moments and with those structures stretched to each one's own lattice, and take r²SCAN's correction for the mesh. ", "search": "As the barrier was high, each potential led a search of its own. In the one that is kept, the potential found 10 forms and tried 119 paths between them. Over both, r²SCAN made 23 relaxations, screened the saddles that could matter by single points, and made 16 climbing-image elastic bands, from bent starts. No saddle's vibrations were calculated. The search allows one vacancy, within 5.8 Å of the guest, and at most one host atom on a wrong site, so it leaves out clusters of vacancies. This is diffusion through the perfect lattice, while in a real film grain boundaries are often much faster.", "definitions": "The migration barrier is the highest saddle of the lowest path found on which the guest can travel without end, over the defect's lowest form. The pair has to travel as a whole, so the vacancy must also get round the guest, or leave it and come back. A binding energy is positive where the two attract. The activation energies are the highest saddle over the lone guest on its site, with and without the cost of making the vacancy, and hold at low temperature while few guests are paired. But where a vacancy costs less than the binding energy, most guests on these sites are paired in equilibrium, so the one with equilibrium vacancies counts from the pair, and equals the migration barrier. Clusters aren't allowed for. A guest that prefers another sort of site has to pay that difference too. A removed host atom goes to a reservoir at either of two limits. Each is where the host meets that pure element (body-centred cubic Mo; black P) or, if that comes first, where the other element's vacancies cost nothing. Each method has its own limits, which are named as in r²SCAN. These are outer bounds, which ignore antisites, the host's other compounds and any that the guest would form. A relaxation volume is by how much the defect would swell the crystal at a fixed shape (which the bulk modulus also assumes), and directions are on the conventional cell's three axes.", "known_errors": "Against measurements, the main method's activation energies with equilibrium vacancies, taken at a pure element's chemical potential or midway between the two and not at these records' narrower limits, were 51% off on average (2.25 eV, and at worst 101% too high, for Mo in MoSi₂) for 10 cases in TiC, ZrC, NbC, NiAl, MoSi₂, TiSi₂, CoSi₂ and TiN, and 9 were too high. That misses our mark for the values. The other functionals erred alike. The cell's size and the search's limits explain a part. The rest, which wasn't tested, is probably that real samples are off stoichiometry, and diffuse by clusters of defects or along boundaries. So diffusion in a real film may be many decades faster. The barrier wasn't checked apart from the other terms. In tests, a final mesh 1.6 times as dense moved 9 barriers by 0.01 eV on average (0.4% of their size, and 0.03 eV at most), and 21 vacancies' formation energies by 0.03 eV on average (1.4% of their size, and 0.13 eV at most). Cells of twice the size moved 14 barriers by 0.09 eV on average (3.0% of their size, and 0.39 eV at most), and 12 vacancies' formation energies by 0.07 eV on average (2.3% of their size, and 0.29 eV at most). VASP in our DFT code's place moved 7 barriers by 0.01 eV on average (0.3% of their size, and 0.02 eV at most), and 4 vacancies' formation energies by 0.01 eV on average (0.3% of their size, and 0.02 eV at most). The search can miss a lower path or form. Of 53 routes that a test searched again, twice as hard and with other potentials, 4 ended with a saddle or a resting form over 0.1 eV lower, and 2 with one that much higher, by up to 23% of the barrier. Binding energies are less sure in proportion. The denser mesh moved 7 of them by 0.03 eV on average (9% of their size, and 0.06 eV at most), and the larger cells moved 10 by 0.04 eV (10%, and 0.14 eV at most).", "host": {"name": "MoP", "structure": "WC type", "space_group": "P-6m2 (187)", "r²SCAN lattice constants, Å": [3.236, 3.236, 3.181], "r²SCAN bulk modulus, GPa": 233, "supercell": "128 sites, at least 12.73 Å from their images", "formation energy, eV per atom": {"r²SCAN": -0.71, "PBEsol": -0.76, "RPBE": -0.63, "optB86b-vdW": -0.69}, "r²SCAN mean Bader charges, e": {"Mo": 0.81, "P": -0.81}, "r²SCAN chemical potentials, in eV from the pure elements'": {"Mo-rich": {"Mo": 0.0, "P": -1.41}, "P-rich": {"Mo": -1.41, "P": 0.0}}}, "values": {"migration barrier, eV": {"r²SCAN": 3.95, "PBEsol": 4.09, "RPBE": 3.76, "optB86b-vdW": 3.9}, "vacancy's formation energy, eV": {"against pure Mo": {"r²SCAN": 2.31, "PBEsol": 2.41, "RPBE": 2.08, "optB86b-vdW": 2.24}, "Mo-rich": {"r²SCAN": 2.31, "PBEsol": 2.41, "RPBE": 2.08, "optB86b-vdW": 2.24}, "P-rich": {"r²SCAN": 0.9, "PBEsol": 0.88, "RPBE": 0.82, "optB86b-vdW": 0.87}}, "activation energy with equilibrium vacancies, eV": {"Mo-rich": {"r²SCAN": 6.07, "PBEsol": 6.31, "RPBE": 5.65, "optB86b-vdW": 5.96}, "P-rich": {"r²SCAN": 4.66, "PBEsol": 4.78, "RPBE": 4.39, "optB86b-vdW": 4.58}}, "binding energy of the lowest pair, eV": {"r²SCAN": 0.19, "PBEsol": 0.19, "RPBE": 0.18, "optB86b-vdW": 0.18}, "activation energy at a fixed concentration of vacancies, eV": {"r²SCAN": 3.76, "PBEsol": 3.9, "RPBE": 3.57, "optB86b-vdW": 3.72}, "r²SCAN binding energy of a pair 5.6 Å apart, partly with the quicker settings, eV": 0.05, "the path's highest hop that moves the guest": {"in which": "the guest moves 3.24 Å", "its top over the lowest pair, eV": {"r²SCAN": 2.7, "PBEsol": 2.65, "RPBE": 2.47, "optB86b-vdW": 2.54}}, "directions": "That barrier is for travel within the (0 0 1) plane or any equivalent. A vacancy that goes further than 5.8 Å from the guest wasn't tried, and might open more directions at that barrier.", "migration barrier in all three dimensions (an upper bound), eV": {"r²SCAN": 5.45, "PBEsol": 5.77, "RPBE": 5.18, "optB86b-vdW": 5.52}, "agreement": "r²SCAN, PBEsol, RPBE and optB86b-vdW put the migration barrier from 3.76 to 4.09 eV, a spread of 8% of r²SCAN's value."}, "rates": {"about": "Each is log₁₀ of a rate in s⁻¹, as ν exp(−E/kT) with that functional's energy. ν is 8.4 THz, the frequency in a sine-shaped well of the limiting hop's r²SCAN height, length and mass. That leaves out the entropy and the number of equivalent hops, which can add two or more decades, and an error of 0.1 eV is 0.75 decades at 400 °C.", "one pair's passages over the highest saddle": {"100 °C": {"r²SCAN": -40.5, "PBEsol": -42.3, "RPBE": -37.8, "optB86b-vdW": -39.8}, "400 °C": {"r²SCAN": -16.7, "PBEsol": -17.7, "RPBE": -15.2, "optB86b-vdW": -16.3}, "800 °C": {"r²SCAN": -5.6, "PBEsol": -6.3, "RPBE": -4.7, "optB86b-vdW": -5.4}}}, "the lowest form, in r²SCAN": {"form": "The guest is on a site of Mo, 0.01 Å from its centre. Empty site: Mo (3.2 Å from the guest).", "guest's nearest atoms' distances, Å": {"P": [2.45, 2.45, 2.45, 2.45, 2.47, 2.47], "Mo": [3.14, 3.14]}, "guest's Bader charge, e": 0.08, "guest's Bader volume, Å³": 15.4, "guest's moment, μB": 0.0, "relaxation volume, Å³": -4.5, "atoms around the guest (x y z from it, Å)": "P 0.01 1.87 1.58; P 0.01 1.87 -1.58; P -1.62 -0.92 -1.59; P -1.62 -0.92 1.59; P 1.67 -0.91 -1.58; P 1.67 -0.91 1.58; Mo 0.01 0.00 3.14; Mo 0.01 0.00 -3.14; Mo 1.62 -2.77 0.00; Mo -1.63 -2.79 0.00; Mo -1.62 2.81 0.00; Mo 1.62 2.81 0.00; Mo -3.26 0.01 0.00"}, "the highest saddle, in r²SCAN": {"on a hop in which": "an atom of Mo moves 1.65 Å", "that atom's nearest atoms' distances, Å": {"P": [2.27, 2.27, 2.58, 2.59, 2.87, 2.87], "Mo": [2.66]}, "guest's nearest atoms' distances, Å": {"P": [2.43, 2.44, 2.44, 2.44, 2.51, 2.51], "Mo": [3.16, 3.16]}, "guest's Bader charge, e": 0.07, "guest's Bader volume, Å³": 15.6, "guest's moment, μB": -0.06, "relaxation volume, Å³": 2.6, "atoms around the guest (x y z from it, Å)": "P 0.09 1.84 -1.59; P 0.09 1.84 1.59; P -1.55 -1.00 -1.59; P -1.55 -1.00 1.59; P 1.60 -0.86 -1.74; P 1.60 -0.86 1.74; Mo -1.54 2.76 0.00; Mo -3.16 -0.05 0.00; Mo 0.01 -0.01 -3.19; Mo 0.02 -0.01 3.19; Mo -1.52 -2.84 0.00; Mo 1.71 2.74 0.00; Mo 2.64 -1.88 0.00"}, "path": {"about": "Energies here are r²SCAN's with the quicker settings, over form A, which is the lowest with the final ones. These hops can be repeated without end, and each round advances the guest by 2.8 Å along [2 1 0] on average.", "forms": {"A": {"energy, eV": 0.0, "form": "The guest is on a site of Mo, 0.01 Å from its centre. Empty site: Mo (3.2 Å from the guest)."}, "B": {"energy, eV": 3.68, "form": "The guest is on a site of Mo, 0.11 Å from its centre. Empty or shared sites: Mo (3.3 Å from the guest), Mo (3.3 Å from the guest). An atom of Mo (3.3 Å from the guest) lies off the sites, 2.26 Å from an atom of P."}}, "hops": [{"from": "A", "to": "B", "in which": "an atom of Mo moves 1.65 Å", "top, eV": 3.85}, {"from": "B", "to": "A", "in which": "an atom of Mo moves 1.65 Å", "top, eV": 3.85}, {"from": "A", "to": "A", "in which": "an atom of Mo moves 3.22 Å", "top, eV": 3.79}, {"from": "A", "to": "A", "in which": "the guest moves 3.24 Å", "top, eV": 2.69}]}, "run_times": ["r²SCAN relaxation of the perfect supercell, in our DFT code (128 atoms): 72 s on 16 vCPUs (AMD EPYC).", "r²SCAN single points at the full cutoff, on the fine mesh with a search for lower electronic states, and on the coarse mesh, in our DFT code (128 atoms): 1,116 s on 16 vCPUs (Intel Xeon).", "single points in PBEsol, RPBE, optB86b-vdW, in our DFT code, 3 runs (127 to 128 atoms): 131 to 305 s each on 8 vCPUs (AMD EPYC).", "relaxations of a reference crystal or molecule in each functional, in our DFT code, 8 runs (1 to 8 atoms): 5 to 62 s each on 8 vCPUs (AMD EPYC).", "a search for forms and paths with the learned potential PET-OMat-S 1.0, which only proposes structures (127 atoms): 475 s on 8 vCPUs (Intel Xeon).", "a stretch of the search for the lowest path, which is many r²SCAN relaxations and elastic bands, in our DFT code, 3 runs (127 atoms): 70 to 4,165 s each on 16 vCPUs (AMD EPYC).", "a search for forms and paths with the learned potential PET-MAD-S 1.6, which only proposes structures (127 atoms): 1,842 s on 8 vCPUs (AMD EPYC).", "a stretch of the search for the lowest path, which is many r²SCAN relaxations and elastic bands, in our DFT code (127 atoms): 622 s on one H100.", "r²SCAN single points at the full cutoff, on the fine mesh with a search for lower electronic states, and on the coarse mesh, in our DFT code, 7 runs (127 atoms): 32 to 95 s each on one H100.", "single points in PBEsol, RPBE, optB86b-vdW, in our DFT code (127 atoms): 123 s on one H100.", "single points in HSE06, in our DFT code (127 atoms): 316 s on one H100.", "a search for single sites' forms with the learned potential PET-OMat-S 1.0, which only proposes structures, 2 runs (127 to 128 atoms): 44 to 412 s each on 4 vCPUs (AMD EPYC, Intel Xeon).", "r²SCAN relaxations of one site, in our DFT code, 2 runs (127 to 128 atoms): 73 to 267 s each on 8 vCPUs (AMD EPYC).", "r²SCAN single points at the full cutoff, on the fine mesh with a search for lower electronic states, and on the coarse mesh, in our DFT code, 2 runs (127 to 128 atoms): 407 to 577 s each on 32 vCPUs (AMD EPYC)."]}